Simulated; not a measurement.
{"formula": "Sc6Ir5Al", "space_group": "Immm", "property": "optical response and colour of a metal", "method": {"name": "r²SCAN", "program": "dft", "known_error": "In our tests on 21 metals, its reflectance near 633 nm missed the measured one by 4 percentage points in the median, but by 19 to 28 in copper, TiN and AuAl₂, and in an earlier test by 38 in VN."}, "notes": ["The spectrum is that of independent particles, without local fields or spin–orbit coupling. The free electrons' damping isn't calculated, but taken as 0.1 eV. The transitions between bands are smeared by 0.1 eV, and their lifetimes, which would smooth peaks and dips, are left out.", "A reflectance is a flat surface's at normal incidence, and the colour is that of its mirror reflection in daylight. They and ε are means over polarisations. The film is free-standing and has that mean ε, and the sunlight is AM1.5G. The sphere is far smaller than the wavelength, and a value for a range is a mean over photon energy. The dip is the lowest clear local minimum from 390 to 750 nm, and its place is only rough.", "The lowest plasmon is taken as the first energy at which ε₁ rises through zero with an ε₂ under 2, or under 5 if that zero is sharp. The strongest peak of energy loss can lie far higher. Over 8 eV ε₁ often grazes zero, so the plasmon can be many eV wide, and another zero could have counted. Its energy hasn't been tested against measurement."], "structure": {"cell": {"a": 4.575, "b": 6.453, "c": 13.756}, "sites": [["Sc", "4g", 0, 0.2419, 0], ["Sc", "8l", 0, 0.2541, 0.3303], ["Ir", "2b", 0, 0.5, 0.5], ["Ir", "4i", 0, 0, 0.1673], ["Ir", "4j", 0.5, 0, 0.3375], ["Al", "2c", 0.5, 0.5, 0]], "relaxed_in": "r²SCAN", "starting_structure": "a calculated one from the Alexandria database"}, "values": {"unscreened_plasma_energy_of_free_electrons_eV": 1.92, "least_unscreened_plasma_energy_over_polarisations_eV": 1.33, "polarisation_of_plasmon_and_onset": "along b", "lowest_plasmon_eV": 13.31, "interband_onset_eV": null, "reflectance_percent": {"450 nm": 33, "550 nm": 45, "633 nm": 59, "650 nm": 61}, "permittivity_at_633_nm": {"ε1": -6.4, "ε2": 11}, "dip_in_reflectance": {"wavelength_nm": 430, "reflectance_percent": 32}, "interband_ε2": {"0.5 eV": 67, "0.75 eV": 117, "1 eV": 85, "1.25 eV": 39, "1.5 eV": 24, "2 eV": 11, "3 eV": 8.1, "5 eV": 16}, "plasmonic_quality_−ε1/ε2_at_633_nm": 0.57, "colour_CIELAB": {"L*": 74, "a*": 7, "b*": 16, "C*": 17}, "sunlight_absorbed_by_an_opaque_piece_percent": 39, "daylight_through_a_10_nm_film_percent": 41, "width_of_hyperbolic_range_eV": 0.0, "absorption_of_a_small_sphere_in_water_um2_per_um3": {"400 to 700 nm": 21, "700 to 1350 nm": 3.9}, "mean_interband_ε2_from_800_to_2500_nm": 70}, "ground_state": {"method": "r²SCAN", "program": "dft", "energy_above_hull_meV_per_atom": 29, "magnetic_order": "none"}, "notes_on_the_results": {"notes": ["The free electrons' plasma energy is 1.92 eV (1.5 along a, 2.7 along b and 1.3 along c). The plasmon is given for light polarised along b, where the crystal conducts best. That polarisation's ε₁ first rises through zero at 0.36 eV, but with an ε₂ of 92 that is too damped to count as a plasmon. The lowest zero that is sharp, or has little loss, is the plasmon at 13.31 eV.", "Up to 8 eV, the mean ε₂ of the transitions between bands has local peaks of 120 at 0.8 eV and 20 at 4.6 eV. For light polarised along b, the ε₂ of the transitions between bands is already over 1 at 0.3 eV, the lowest energy that is looked at, so no onset is given. A clear window, in which it stays under 1 just above the plasmon, is looked for only where the plasmon lies under 5 eV.", "At 633 nm, depending on the polarisation, it reflects 58% along a, 62% along b and 57% along c, a contrast of 5 points.", "Between 0.5 and 5 eV, a small sphere of it in water absorbs with its most prominent peak at 2.36 eV, where its cross-section for each volume is 26 μm² per μm³ and ε is −0.79 + 8.6i for the polarisation that absorbs most. By 5 eV that cross-section has risen further, to 33. The sphere's plasmon needs ε₁ near −3.5 and a small ε₂.", "From 4.64 eV to 4.70 eV, ε₁ is negative for one polarisation and positive for another, and that is the widest of several such stretches. But to count as hyperbolic it has to be larger in size than ε₂ in both, and no such range is 0.05 eV wide. Within that stretch it comes nearest at 4.67 eV, where ε is −0.21 + 20i along a, 0.64 + 20i along b and −0.77 + 20i along c."]}, "run_times": {"this_property": ["r²SCAN single point with independent-particle optics (12 atoms, 320 k-points, 160-point k-mesh for the optics, 194 bands, k·p interpolation between the k-points): 2.8 min on 4 vCPUs (AMD EPYC)."]}}